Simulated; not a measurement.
{"formula": "MgWB4", "space_group": "P6/mmm", "property": "electric field gradients and quadrupole couplings", "method": {"name": "r²SCAN", "program": "dft", "known_error": "In our tests on 74 crystals, 83 quadrupole couplings of various elements lay typically 10% from the measured ones, and within 25% four times in five, though small ones can be far off."}, "notes": ["The gradients are for atoms at rest. Vzz is the tensor's principal value of largest size. A coupling is the size of eQVzz/h, for the isotope's tabulated quadrupole moment Q (Stone, IAEA, INDC(NDS)-0833, 2021).", "Spin–orbit coupling is left out, which can move the gradients at and beside W. In our tests it moved some heavy elements' by next to nothing, and Bi's in Bi₂Se₃ by over half.", "We haven't compared a gradient at W with measurement, so the known error doesn't cover it."], "caution": "Some of these results are doubtful; see the notes after them.", "structure": {"cell": {"a": 2.994, "c": 6.984}, "sites": [["Mg", "1a", 0, 0, 0], ["W", "1b", 0, 0, 0.5], ["B", "4h", "1/3", "2/3", 0.2575]], "relaxed_in": "r²SCAN", "starting_structure": "a calculated one, made by putting other elements into a structure from the Materials Project or the Crystallography Open Database and relaxing it with the learned potential PET-OMat"}, "values": {"sites": {"Mg": {"Vzz_1e21_V_per_m2": 0.32, "asymmetry": 0.0, "isotope": "25Mg", "quadrupole_coupling_size_MHz": 1.54, "highest_NQR_line_MHz": 0.463}, "W": {"Vzz_1e21_V_per_m2": -0.47, "asymmetry": 0.0}, "B": {"Vzz_1e21_V_per_m2": 0.68, "asymmetry": 0.0, "Vzz_axis": "along c", "isotope": "11B", "quadrupole_coupling_size_MHz": 0.667, "highest_NQR_line_MHz": 0.333}}}, "ground_state": {"method": "r²SCAN", "program": "dft", "energy_above_hull_meV_per_atom": 46, "magnetic_order": "none"}, "notes_on_the_results": {"notes": ["By Löwdin's projections, B's p orbital along the axis of Vzz holds 0.99 electrons, and the two across it 0.90 each on average. These counts move charge from anions to cations, so they compare only between sites with like neighbours, and to about 0.03 electron. In our tests an imbalance of under 0.2 electron followed the gradient poorly.", "At Mg and W, a coarser mesh of k-points may change the gradient by up to a quarter, or by 0.04 × 10²¹ V/m² where it is small.", "The remaining notes are on the crystal's structure and ground state.", "Another structure of this formula, one from OQMD in space group Immm, lies 32 meV per atom below the crystal."]}, "run_times": {"this_property": ["r²SCAN single point with electric field gradients, 2 runs (6 atoms): 7 s (3,969 k-points) and 12 s (8,748 k-points) on 4 vCPUs (AMD EPYC).", "r²SCAN single point (6 atoms, 2,023 k-points): 6 s on 4 vCPUs (AMD EPYC).", "Together these used 1.7 vCPU-minutes."]}}